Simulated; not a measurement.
{"step": "CH3CH(CH3)NCHCNCH(CH3)CH3* → CH3CH(CH3)NCHCNC(CH3)CH3* + H*", "face": "CoSi₂(110)", "about": "Part of a network of reactions for the thermal atomic layer deposition of CoSi2 on itself. The slab was cut from the crystal at rev-vdW-DF2's lattice (a = 5.349 Å), and is 7.6 Å thick, with its lowest 60% of atoms held and Co and Si outermost. In rev-vdW-DF2 its surface energy is 16% above that of the lowest face that was tried, (111), at chemical potentials midway between those of the film's equilibria with its two neighbouring solids. In rev-vdW-DF2's tests of this slab with Cl, CO and an adatom, a finer k-mesh than the energies' moved an energy of adsorption by up to 0.03 eV (1.8%), a wider cell (where the site was the same) by 0.02 eV (1.3%), and more held layers by 0.03 eV (1.8%), where the percentages are of those energies' mean size.", "method": "Plane-wave PAW DFT in our DFT code. rev-vdW-DF2 made the structures and vibrations, from starts that learned potentials proposed, and r²SCAN+rVV10, optB88-vdW and RPBE are single points on those structures. optB88-vdW is close kin to rev-vdW-DF2, so their agreement shows little, and RPBE has no dispersion, so it binds large fragments too weakly. A star marks what is adsorbed. Each fragment is alone in its cell on a clean face, where a film that grows is crowded and rough. Energies are electronic, with no zero-point energy unless they say so. The slab is Co40Si80, with its lowest 72 atoms held, in a cell of 1.62 nm² by 25 Å, with a dipole correction. Its k-mesh is 2×2 shifted for structures and 2×2 shifted for energies, which are extrapolated from a Gaussian smearing of 0.2 eV. Each energy had a search for lower electronic states. rev-vdW-DF2's also tested for a magnet, and the other methods have spin only where it found one. Wavenumbers are with the slab held still, so by the reduced mass the stretch of a bond to one of its atoms is too low, by up to about half where that atom is much the lighter. Reactants and products are each at their lowest found, and apart, from runs that aren't among those timed here. Atoms count as bonded within 1.22 times the sum of their covalent radii plus 0.1 Å, and hollows of different stacking aren't told apart.", "search": "The learned potential PET-MAD began 18 scans and 40 guesses with the bonds half made, and refined the lowest, which it also tried at 24 other places. Another learned potential climbed from 32 copies of the lowest tops. DFT tried 2 of the lowest paths, and a lower one may exist. Moves between sites and conformers are taken to be faster than the step. One calculator jumped between all these structures, which is the likely cause of any warning on its trajectory's energy.", "known_errors": ["Against 15 barriers of small molecules on Ru, Rh, Ir and NiAl, derived from measurements (three are those of functionals that match molecular beams, one of them RPBE), the mean absolute error was 0.41 eV (46% of the mean size) in rev-vdW-DF2, 0.50 (55%) in r²SCAN+rVV10, 0.35 (39%) in optB88-vdW and 0.16 (18%) in RPBE. On average rev-vdW-DF2 put the 7 from the gas 0.56 eV (77%) too low, the 5 splittings on the surface 0.29 eV (31%) too low and the 3 recombinations 0.28 eV (22%) too high. In rev-vdW-DF2, 29 differences between them of over 0.2 eV (0.87 on average) were 58% off, and 86% had the right sign. So rev-vdW-DF2 missed our pass mark (0.2 eV and 25%, with differences under 50% off and 85% right in sign). RPBE met it. Trends between faces are barely tested. No measured case had a halogen, a precursor or a large ligand, or was on Mo or a silicide.", "A random 162 steps were searched again on PET-MAD alone, about three times as hard and from another seed. In rev-vdW-DF2 its top was over 0.1 eV lower (about 14% of a typical barrier) in 24, and that much higher in 11. Only 10 of the lower ones were converged saddles that lead to the products, and those were at most 0.5 eV lower.", "As a test of the program alone, VASP made r²SCAN+rVV10 single points on the same structures for 1099 steps of smaller fragments without spin. Its barriers differed from our DFT code's by a mean 0.004 eV (0.6% of their mean size), and by at most 0.03."], "outcome": "The top is a saddle that was converged on DFT's forces, with a negative curvature along its mode. DFT relaxations from its two sides gave the structures before and after it. Those could stop at 0.05 eV/Å, so either may be a shelf and no true minimum.", "top_above_the_reactants_eV": {"rev-vdW-DF2": 1.05, "r²SCAN+rVV10": 1.07, "optB88-vdW": 1.14, "RPBE": 1.29, "range": "0.24 eV, 21% of their mean size (0.09 eV without RPBE)"}, "reaction_energy_eV": {"rev-vdW-DF2": 0.36, "r²SCAN+rVV10": 0.28, "optB88-vdW": 0.42, "RPBE": 0.67, "range": "0.39 eV, 90% of their mean size (0.14 eV without RPBE)", "signs": "agree"}, "rates": {"about": "By transition-state theory, at kT/h over the highest in free energy of the top and the two sides, with no tunnelling, diffusion or count of equivalent paths. Where two fragments meet, a constant is per site, and is to be multiplied by both coverages. The adsorbate's atoms vibrate harmonically on a rigid slab, with imaginary modes and those under 50 cm⁻¹ raised to that, which understates the entropy of what is loosely bound.", "°C": [200, 300, 400], "forward": {"rev-vdW-DF2_zero_point_change_to_the_top_eV": -0.2, "rev-vdW-DF2_prefactor_over_the_top_at_300_°C_per_s": "1.8e+12", "log10_rate_constant_per_s": {"rev-vdW-DF2": [3.2, 4.8, 6.0], "r²SCAN+rVV10": [2.9, 4.6, 5.8], "optB88-vdW": [2.2, 4.0, 5.3], "RPBE": [0.6, 2.7, 4.2], "range": [2.6, 2.1, 1.8], "range_without_RPBE": [1.0, 0.8, 0.7]}}, "backward": {"rev-vdW-DF2_zero_point_change_to_the_top_eV": -0.06, "rev-vdW-DF2_prefactor_over_the_top_at_300_°C_per_s": "8.4e+12", "log10_rate_constant_per_s": {"rev-vdW-DF2": [6.2, 7.4, 8.3], "r²SCAN+rVV10": [5.1, 6.5, 7.5], "optB88-vdW": [5.8, 7.1, 8.0], "RPBE": [6.9, 8.0, 8.8], "range": [1.8, 1.5, 1.3], "range_without_RPBE": [1.1, 0.9, 0.8]}}}, "in_rev-vdW-DF2": {"apart": {"CH3CH(CH3)NCHCNCH(CH3)CH3*": "N to 1 Si; C to 1 Si; C to 1 Co; N to 1 Co and 1 Si", "CH3CH(CH3)NCHCNC(CH3)CH3*": "C to 1 Si; N to 1 Si (×2); C to 1 Co and 1 Si", "H*": "H to 1 Co and 1 Si"}, "along_the_path": {"before": {"eV_against_the_top_on_the_structures_mesh": -1.03, "parting_C5–H6_Å": 1.11, "bonded": "N to 1 Si; C to 1 Si; C to 1 Co; N to 1 Co and 1 Si"}, "top": {"eV_against_the_top_on_the_structures_mesh": 0.0, "parting_C5–H6_Å": 1.75, "bonded": "H to 1 Co and 1 Si; N to 1 Si; C to 1 Co and 1 Si; C to 1 Co; N to 1 Co and 1 Si"}, "after": {"eV_against_the_top_on_the_structures_mesh": -0.28, "parting_C5–H6_Å": 2.78, "bonded": "H to 1 Co and 1 Si; N to 1 Si; C to 1 Co and 1 Si; C to 1 Co; N to 1 Co and 1 Si"}}, "at_the_top": {"bonds_to_the_slab_Å": {"H6–Co(s)": [1.67], "H6–Si(s)": [1.87], "N11–Si(s)": [1.99], "C12–Si(s)": [1.84], "C12–Co(s)": [2.35], "C13–Co(s)": [2.1], "N15–Si(s)": [1.88], "N15–Co(s)": [2.03]}, "own_bonds_Å": {"C1–C5": 1.5, "C5–C7": 1.51, "C5–N11": 1.37, "N11–C12": 1.38, "C12–C13": 1.42, "C13–N15": 1.41, "N15–C16": 1.5, "C16–C18": 1.52, "C16–C22": 1.53}, "bader_charge_e": -1.87, "bader_charges_e": {"C1": 0.01, "C5": 0.43, "C7": 0.03, "N11": -1.34, "C12": -0.27, "C13": 0.26, "N15": -1.31, "C16": 0.3, "C18": 0.01, "C22": 0.02}, "work_function_eV": {"clean": 5.1, "with_it": 3.99}, "d_band_centre_of_the_bonded_atoms_when_clean_eV": -1.16, "largest_move_of_a_slab_atom_Å": 0.35, "wavenumbers_cm-1": "699i 74 80 85 117 139 158 189 201 222 233 240 250 268 273 311 327 375 398 418 449 510 521 540 605 741 759 796 805 840 902 914 922 931 955 989 1008 1061 1112 1138 1140 1163 1183 1222 1269 1296 1327 1344 1348 1356 1362 1369 1397 1410 1413 1423 1432 1434 1444 1444 1451 2888 2896 2902 2934 2938 2983 2992 3000 3002 3012 3015 3025 3041 3113", "structure_Å": "C1 0.00 0.00 3.24; H2 0.17 -0.63 4.13; H3 -0.21 1.02 3.60; H4 0.92 0.03 2.63; C5 -1.18 -0.51 2.47; H6 -1.16 0.71 1.21; C7 -2.51 -0.32 3.15; H8 -2.47 -0.86 4.12; H9 -3.34 -0.73 2.58; H10 -2.70 0.74 3.37; N11 -1.07 -1.57 1.61; C12 0.04 -2.35 1.33; C13 1.26 -2.56 2.02; H14 1.49 -2.11 2.98; N15 2.20 -3.50 1.55; C16 3.33 -3.85 2.47; H17 4.15 -4.15 1.79; C18 3.84 -2.69 3.32; H19 3.18 -2.48 4.18; H20 3.97 -1.77 2.73; H21 4.82 -2.97 3.73; C22 2.91 -5.05 3.32; H23 2.62 -5.90 2.69; H24 3.75 -5.36 3.95; H25 2.06 -4.79 3.97; Co(s) -2.31 0.89 0.01; Si(s) -0.09 1.65 -0.01; Si(s) -2.31 -1.47 0.06; Co(s) 2.05 -2.03 0.15; Si(s) -0.13 -3.24 -0.28; Si(s) 1.86 -4.56 0.03"}}, "notes": ["Whatever has over nine atoms other than H is in a wider cell than the rest. Each energy is taken against its own cell's clean slab."], "run_times": ["a search for a fragment's poses with the learned potential PET-MAD (145 atoms): 1,829 s on 16 vCPUs (Intel Xeon).", "a search for a step's saddles with the learned potential PET-MAD (145 atoms): 2,736 s on 16 vCPUs (AMD EPYC).", "rev-vdW-DF2 search for a saddle and its ends in our DFT code, with the learned potential PET-MAD choosing the steps (145 atoms): 1,421 s on 16 vCPUs (AMD EPYC).", "rev-vdW-DF2 relaxation of a slab in our DFT code (120 atoms): 55 s on 16 vCPUs (AMD EPYC).", "rev-vdW-DF2 single point on a slab in our DFT code, with a search for lower electronic states, 3 runs (120 to 145 atoms): 35 to 497 s each on 16 vCPUs (AMD EPYC).", "r²SCAN+rVV10 single point on a slab in our DFT code, with a search for lower electronic states, 2 runs (120 to 145 atoms): 326 to 339 s each on 16 vCPUs (Intel Xeon).", "optB88-vdW single point on a slab in our DFT code, with a search for lower electronic states, 2 runs (120 to 145 atoms): 37 to 44 s each on 16 vCPUs (AMD EPYC).", "RPBE single point on a slab in our DFT code, with a search for lower electronic states, 2 runs (120 to 145 atoms): 55 to 92 s each on 16 vCPUs (AMD EPYC, Intel Xeon).", "searches for saddles and their ends with a learned potential, and not DFT (145 atoms): 17 s on one shared H100.", "rev-vdW-DF2 force constants of an adsorbate by finite differences in our DFT code, 5 runs (145 atoms): 1,388 to 1,658 s each on 16 vCPUs (Intel Xeon)."]}